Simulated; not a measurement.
{"formula": "Sc2S2ICl", "space_group": "Pmm2", "property": "relaxed structure and formation energy", "method": {"name": "r²SCAN+rVV10", "program": "dft", "known_error": "On layered crystals in our tests, it missed measured formation enthalpies by 0.08 eV per atom and volumes by 1.9% on average. Its competing phases and elements may have used any of our builds. Put on one zero, their energies agreed within 0.13 meV per atom in nine of ten, but about one magnetic run in fifty ended in another state."}, "notes": ["A learned potential took the relaxation's first steps, and DFT finished it. No distortion of lower symmetry was looked for, except any that an order of spins or orbitals brings, so the crystal may be unstable against one.", "The values with spin–orbit coupling rest on a further run, with no atom moved. All the others leave it out.", "The hull is built from a list of measured and predicted phases of these elements, in the same method. Most of those were relaxed by a learned potential and then loosely by DFT, which in a few left the potential's cell as it was.", "In our tests the cohesive energies of 22 transition metals missed by 0.4 eV per atom on average, and a compound carries its elements' errors in proportion.", "A label such as Sc1 counts that element's sites, in the structure's order.", "Our list of phases has no other structure of this formula, so none was compared.", "The gap in r²SCAN+rVV10 is typically 20 to 30% too narrow, by our tests.", "With spin–orbit coupling a gap in r²SCAN+rVV10 is usually too narrow, so it needn't be nearer the real one than the gap without."], "values": {"formation_energy_eV_per_atom": -2.105, "energy_above_hull_meV_per_atom": 9, "cohesive_energy_eV_per_atom": 5.0, "band_gap_eV": 1.92, "gap_is_direct": false, "least_direct_gap_eV": 2.0, "density_g_per_cm3": 3.35, "volume_Å3_per_atom": 26.15, "magnetic_order": "none", "formation_energy_with_spin_orbit_eV_per_atom": -2.101, "band_gap_with_spin_orbit_eV": 1.82, "least_direct_gap_with_spin_orbit_eV": 1.9, "dimensions_of_bonding": 2, "is_polar": true, "nearest_neighbours_Å": {"Sc–Cl": 2.52, "Sc–S": 2.56, "Sc–I": 2.85}, "neighbours": {"Sc1": "2 Cl at 2.52 Å and 4 S (2 at 2.56 and 2 at 2.59 Å) [ScCl₂S₄ octahedron, angles 84 to 97°]", "Sc2": "4 S (2 at 2.56 and 2 at 2.57 Å) and 2 I at 2.85 Å [ScS₄I₂ octahedron, angles 83 to 95°]", "S1": "4 Sc (2 at 2.56 and 2 at 2.57 Å)", "S2": "4 Sc (2 at 2.56 and 2 at 2.59 Å)", "I": "2 Sc at 2.85 Å (83° apart)", "Cl": "2 Sc at 2.52 Å (97° apart)"}, "shortest_distances_of_other_pairs_Å": {"Sc–Sc": 3.77}, "lowest_mixture_of_other_formulas": [{"formula": "ScSCl", "space_group": "Pmmn", "share_of_atoms": 0.5, "formation_energy_eV_per_atom": -2.348, "structure_is_from": "OQMD"}, {"formula": "ScSI", "space_group": "Pmmn", "share_of_atoms": 0.5, "formation_energy_eV_per_atom": -1.88, "structure_is_from": "Alexandria"}], "energy_above_that_mixture_meV_per_atom": 9}, "structure": {"cell": {"a": 3.788, "b": 5.084, "c": 8.148}, "sites": [["Sc", "1a", 0, 0, 0], ["Sc", "1d", 0.5, 0.5, 0.2504], ["S", "1b", 0, 0.5, 0.0368], ["S", "1c", 0.5, 0, 0.2163], ["I", "1b", 0, 0.5, 0.5123], ["Cl", "1c", 0.5, 0, 0.7955]], "relaxed_in": "r²SCAN+rVV10", "before_relaxation": {"source": "a calculated one, made by putting other elements into a structure from the Materials Project or the Crystallography Open Database and relaxing it with the learned potential PET-OMat", "space_group": "Pmm2", "cell": {"a": 3.806, "b": 5.133, "c": 8.715}, "sites": [["Sc", "1a", 0, 0, 0], ["Sc", "1d", 0.5, 0.5, 0.2345], ["S", "1b", 0, 0.5, 0.0347], ["S", "1c", 0.5, 0, 0.2021], ["I", "1b", 0, 0.5, 0.4809], ["Cl", "1c", 0.5, 0, 0.8066]]}}, "notes_on_the_results": {"notes": ["Through its 4 S and 2 Cl, Sc1 shares edges with 6 Sc, and corners with 2 Sc (Sc–S–Sc 167°). Through its 4 S and 2 I, Sc2 shares edges with 6 Sc, and corners with 2 Sc (Sc–S–Sc 168°).", "The strongest bonds, judged by their lengths, form layers, and the shortest contact between those is I–Cl at 3.92 Å.", "The formation energy is relative to hcp Sc (ferromagnetic in r²SCAN+rVV10, unlike the real metal; the moments lower that metal by about 40 meV per Sc atom), orthorhombic S₈, solid I₂ and Cl₂ molecules.", "No moments survive from a start with parallel spins.", "The band gap is indirect, from Γ to a point near k = (0.5, 0.08, 0.02). The least direct gap lies at Γ. Here k is in the reciprocal axes of the conventional cell."]}, "run_times": {"relaxation_and_ground_state": ["r²SCAN+rVV10 single point, 2 runs (6 atoms): 5 s (36 k-points) and 8 s (60 k-points, spin-polarised) on 4 vCPUs (AMD EPYC).", "r²SCAN+rVV10 relaxation, 2 runs (6 atoms, 60 k-points): 7 s (2 steps) and 17 s (8 steps) on 4 vCPUs (AMD EPYC).", "r²SCAN+rVV10 relaxation (6 atoms, 252 k-points, 2 steps): 12 s on 16 vCPUs (AMD EPYC).", "r²SCAN+rVV10 single point with band energies, 3 runs (6 atoms, 60 k-points): from 7 s (bands at 18 k-points) to 11 s (bands at 91 k-points) on 4 vCPUs (AMD EPYC), summing to 25 s.", "r²SCAN+rVV10+SOC single point with band energies (6 atoms, 36 k-points, bands at 13 k-points): 14 s on 4 vCPUs (AMD EPYC).", "r²SCAN+rVV10+SOC single point with band energies (6 atoms, 36 k-points, with a search for the band edges over many further k-points): 6 s on 16 vCPUs (AMD EPYC).", "Together these used 9.9 vCPU-minutes."]}}